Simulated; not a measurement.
{"formula": "Rb3Al2H9", "space_group": "P6_3/mmc", "property": "Bader charges", "method": {"name": "r²SCAN, with Bader's analysis of the density", "program": "our DFT code", "known_error": "In our tests on over 100 crystals, our DFT code's and VASP's mean charges of an element differed by 0.01 e in the median, and by about 0.3 e at most, in perchlorates, where our DFT code's match a calculation with all the electrons."}, "notes": ["A Bader charge is not an oxidation state: in a salt it's usually smaller, and in an alloy it also counts how the atoms share the space.", "Our own script averages the atoms' charges, and gives any maximum of the density on a bond between two like atoms of a non-metal or metalloid to those atoms.", "The remaining notes are on the crystal's structure and ground state.", "The gap in r²SCAN is typically 20 to 30% too narrow, by our tests."], "values": {"mean_charges_e": {"Rb": 0.83, "Al": 2.35, "H": -0.8}, "mean_basin_volumes_Å3": {"Rb": 27.9, "Al": 4.6, "H": 13.9}}, "structure": {"cell": {"a": 5.937, "c": 14.445}, "sites": [["Rb", "2b", 0, 0, 0.25], ["Rb", "4f", "1/3", "2/3", 0.0797], ["Al", "4f", "1/3", "2/3", 0.6606], ["H", "6h", 0.5376, 0.0752, 0.25], ["H", "12k", 0.1907, 0.3814, 0.6039]], "relaxed_in": "r²SCAN", "starting_structure": "a calculated one from the Alexandria database"}, "ground_state": {"method": "r²SCAN", "program": "our DFT code", "energy_above_hull_meV_per_atom": 0, "magnetic_order": "none"}, "run_times": {"this_property": ["Our DFT code, r²SCAN single point with Bader charges (28 atoms, 147 k-points): 6 s on 16 vCPUs (Intel Xeon)."]}}